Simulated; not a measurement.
{"formula": "HfTi2Fe4As4", "space_group": "Pm", "property": "band gap", "method": {"name": "HSE06, without phonons or spin–orbit coupling", "program": "dft", "known_error": "In our tests HSE06 closed several narrow gaps, of up to 0.3 eV, and an optical one of 0.75 eV. A zero can also be false where the real crystal has a lower symmetry."}, "notes": ["The run keeps the crystal's symmetry, so it could miss a gap that needs orbitals or charges to order.", "The remaining notes are on the crystal's structure and ground state.", "r²SCAN puts the magnetic metals Cr, Fe and Co too low in energy beside many of their compounds, so one that has been made can seem unstable, most of all where that element is among its competing phases.", "r²SCAN can give a metal moments that are too large, or that the real one lacks, and can choose the wrong order."], "values": {"band_gap_eV": 0.0}, "structure": {"cell": {"a": 6.34, "b": 3.61, "c": 7.5, "beta": 90.59}, "sites": [["Hf", "1a", 0, 0, 0], ["Ti", "1b", 0.1043, 0.5, 0.3465], ["Ti", "1b", 0.5949, 0.5, 0.4972], ["Fe", "1a", 0.4145, 0, 0.2295], ["Fe", "1a", 0.9229, 0, 0.6251], ["Fe", "1b", 0.1603, 0.5, 0.7286], ["Fe", "1b", 0.6797, 0.5, 0.1211], ["As", "1a", 0.3088, 0, 0.5493], ["As", "1a", 0.8017, 0, 0.3189], ["As", "1b", 0.3134, 0.5, 0.0284], ["As", "1b", 0.7638, 0.5, 0.8044]], "relaxed_in": "r²SCAN", "starting_structure": "a calculated one from the Open Quantum Materials Database"}, "ground_state": {"method": "r²SCAN", "program": "dft", "energy_above_hull_meV_per_atom": 49, "band_gap_eV": 0.0, "band_gap_with_spin_orbit_eV": 0.0, "magnetic_order": "antiferromagnetic"}, "run_times": {"this_property": ["HSE06 single point with band energies (22 atoms, 70 k-points, bands at 15 k-points, spin-polarised): 2.6 min on 32 vCPUs (AMD EPYC).", "HSE06 single point (22 atoms, 70 k-points, spin-polarised): 84 s on 32 vCPUs (AMD EPYC).", "Together these used 2.1 vCPU-hours."]}}